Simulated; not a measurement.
{"material": "amorphous SiO₂/largely crystalline HfO₂ with an oxide layer of 75% Gd and 25% Th", "family": "dipole layers between amorphous silica and largely crystalline hafnia", "design": {"dopant": "Gd", "codopant": "Th", "share": 25}, "added_cations_1e14_per_cm2": {"Gd": 5.44, "Th": 1.81}, "method": "Learned potentials made this structure. NEP89 quenched the two films, and PET-MAD relaxed them, and then, with every mass set to 25 u, melted the middle of the stack at 5000 K, held it at 3200 K for 4.5 ps, cooled it to 1400 K in 9 ps and then to 100 K, and relaxed it. r²SCAN in VASP at 420 eV (PAW, Γ point, dipole correction) then relaxed it for up to 12 steps, towards 0.12 eV/Å. Atoms tagged 0 stayed where the potentials put them, and those tagged 2 moved as one body. A threshold shift is the vacuum step of a blank, which is the same stack with a layer of HfO₂, less this stack's. The learned potential is poor for open 4f shells, so it melted Y in place of Gd, and only the DFT relaxation tells the two apart. There Gd is trivalent, with its 4f electrons held in the core, so their levels are left out of the gap. Our DFT code has no PAW file of Eu, Gd or Yb with 4f in the core, so VASP calculated these cells. The undoped ones are our DFT code's.", "check_against_measurements": "This method missed its check: for six elements, differences between mean shifts were 0.32 V off, where 0.25 was allowed and predicting no change gives 0.44. That supports a large change's direction, and not its size. The other quantities are unchecked. Measured with Gd alone, in other stacks: about −0.35 V from a cap of unknown dose, though +0.11 V without the gate's silicon overlayer (Caraveo-Frescas et al., Applied Physics Letters, 2012). No measured shift was compared for Th.", "limits": "There is no silicon channel, gate metal or fixed charge, and the layer was put at the interface by hand. The potentials have no explicit long-range electrostatics. PET-MAD's energies favour large dipoles more than r²SCAN's do, so it probably exaggerates differences between layers. The slab's free faces can set its gap. The melt's height is fixed by an assumed volume for each oxide, which the added thickness mostly repeats.", "note": "This is one small glass. Its step scatters from glass to glass by 0.6 to 1.2 V, depending on the layer, so only the mean of many is a prediction. A state's shares are of its weight inside VASP's PAW spheres, and another division would give other shares.", "zero_of_the_shifts": "The blank only adds HfO₂ to HfO₂, which should shift nothing, yet its vacuum step lies 0.26 ± 0.05 V from that of the stack with no layer, for an unknown cause. So the zero of these shifts is unsure by about that much, and those from the blank were mostly more negative than the measured ones.", "threshold_shift_of_all_cells_V": {"mean": -0.355, "standard_error": 0.073, "cells": 128, "mean_from_the_stack_with_no_layer": -0.09}, "r2SCAN": {"vacuum_step_hafnia_less_silica_eV": -1.026, "slab_gap_eV": 4.504, "highest_filled_state_shares": {"Si": 0.0, "O": 0.94, "Hf": 0.06, "Gd": 0.0, "Th": 0.0}, "lowest_empty_state_shares": {"Si": 0.0, "O": 0.14, "Hf": 0.86, "Gd": 0.0, "Th": 0.0}, "threshold_shift_V": 0.405, "largest_force_left_eV_per_angstrom": 0.078, "dopants": {"Gd": {"effective_coordination_number": 5.24, "oxygen_bond_angstrom": 2.264, "share_of_its_oxygens_on_Si": 0.41, "share_of_its_oxygens_on_Hf": 0.7}, "Th": {"effective_coordination_number": 6.11, "oxygen_bond_angstrom": 2.364, "share_of_its_oxygens_on_Si": 0.38, "share_of_its_oxygens_on_Hf": 0.69}}, "Si_O_Si_bridges": 41, "oxygens_on_one_Si": 14, "O_O_bonds": 0}, "structure_from_the_learned_potentials": {"cell_angstrom": [10.5, 10.5, 30.0], "elements": "Si O O Si Si O O O O Si O O O Si O Si O Si O O O O Si O Si Si Si Si O O Si O O O Si Si Si Si O O O O Si O O O Si O O O O O O O O Si O O O O O O O O O Si O Si O Si O Si O O O Hf O O Hf O Hf Hf Hf O O Hf Hf O Hf O O O Hf O Hf O O O O O Hf Hf O O Hf O Hf O O O O O O Hf Hf O O Hf O O O O O Hf O Hf O O O Hf O Hf O O O Hf Hf O O Hf O O O O O O O Gd Gd O O O O O Gd O Gd Gd O Th O O Th O Gd", "tags": "011110101110101011011100011100110011010010000101001111111101111000100001212211212121211222211211112122212211112111122122121122222212211212112121111111111111111111111", "positions_angstrom": [[6.169, 8.598, 8.737], [2.554, 1.531, 13.404], [9.596, 3.085, 10.095], [9.716, 9.798, 11.204], [6.635, 1.849, 14.262], [3.147, 6.063, 6.978], [4.529, 0.634, 17.594], [7.966, 6.501, 6.235], [5.285, 8.056, 10.037], [7.862, 9.578, 13.825], [3.858, 3.042, 14.817], [3.481, 0.656, 8.398], [7.242, 6.558, 10.23], [1.668, 5.991, 7.668], [3.085, 6.806, 14.989], [1.436, 3.488, 6.369], [3.284, 9.089, 12.578], [3.925, 2.369, 13.319], [7.749, 8.847, 8.928], [8.836, 4.626, 17.19], [5.161, 0.931, 10.42], [1.539, 7.354, 11.758], [9.06, 3.06, 6.715], [9.16, 4.525, 7.359], [2.323, 1.757, 8.585], [9.709, 4.199, 11.275], [7.735, 4.634, 13.461], [1.461, 6.182, 10.674], [2.502, 4.258, 5.356], [5.231, 5.897, 5.578], [8.432, 7.558, 9.68], [8.312, 4.763, 11.931], [0.892, 1.212, 9.107], [1.892, 6.64, 9.148], [5.637, 6.446, 10.604], [10.468, 3.888, 14.12], [6.396, 6.218, 6.722], [1.677, 8.822, 12.503], [6.425, 4.864, 7.659], [9.197, 1.808, 7.748], [6.581, 2.363, 15.807], [5.918, 7.503, 7.578], [6.14, 3.351, 7.082], [2.119, 2.193, 7.033], [5.834, 2.175, 8.152], [3.049, 2.953, 9.547], [3.899, 4.96, 6.005], [2.473, 5.006, 11.111], [10.445, 3.09, 5.774], [4.702, 3.563, 6.333], [0.43, 6.718, 15.704], [4.148, 3.285, 12.005], [10.489, 5.486, 10.694], [0.02, 3.541, 12.541], [5.226, 6.567, 12.112], [3.666, 4.041, 10.629], [4.863, 5.072, 10.057], [9.281, 0.472, 10.148], [7.493, 2.953, 6.2], [7.647, 0.615, 14.386], [8.548, 8.681, 14.958], [9.442, 8.252, 10.709], [7.145, 3.12, 13.421], [9.209, 6.753, 8.566], [0.376, 6.528, 6.748], [5.028, 0.92, 8.816], [6.384, 9.023, 13.363], [9.854, 1.72, 9.23], [5.696, 10.062, 8.316], [9.309, 6.097, 7.118], [1.32, 4.409, 7.729], [1.782, 5.925, 15.456], [7.419, 10.156, 22.826], [8.755, 9.902, 12.502], [2.165, 2.421, 24.592], [5.669, 3.792, 23.117], [5.639, 8.931, 20.948], [10.071, 8.469, 18.345], [3.921, 6.376, 24.22], [2.259, 8.447, 20.902], [2.169, 3.791, 23.119], [3.74, 7.146, 17.232], [9.168, 9.042, 23.119], [9.467, 0.36, 17.136], [5.672, 5.23, 24.643], [5.663, 10.261, 19.125], [2.622, 10.35, 18.142], [7.417, 7.63, 22.635], [0.421, 6.377, 24.22], [0.416, 7.629, 22.635], [9.169, 7.672, 24.592], [0.894, 0.453, 19.256], [1.924, 1.989, 15.32], [5.671, 10.481, 24.642], [5.696, 4.925, 19.334], [5.449, 7.465, 16.252], [9.091, 0.976, 20.565], [5.801, 1.078, 20.66], [2.166, 7.671, 24.594], [10.463, 2.55, 15.083], [2.168, 9.041, 23.121], [7.421, 6.377, 24.219], [3.914, 7.629, 22.636], [7.281, 8.979, 18.928], [0.419, 1.128, 24.217], [0.419, 10.155, 22.829], [0.311, 2.014, 20.438], [9.072, 8.891, 20.904], [2.452, 2.712, 17.078], [8.978, 6.291, 20.725], [0.415, 2.379, 22.633], [5.706, 6.373, 20.759], [7.386, 1.03, 18.642], [7.462, 2.215, 20.512], [7.428, 7.547, 20.467], [9.169, 10.48, 24.643], [3.912, 2.379, 22.633], [9.157, 4.883, 19.288], [0.421, 4.906, 22.83], [2.17, 10.48, 24.643], [7.376, 3.571, 19.036], [5.666, 2.422, 24.588], [7.361, 6.191, 18.8], [4.064, 7.673, 20.507], [2.172, 5.229, 24.644], [3.919, 1.128, 24.218], [9.166, 2.422, 24.588], [3.919, 4.906, 22.829], [5.667, 7.672, 24.591], [9.169, 3.793, 23.117], [5.71, 3.601, 21.017], [7.42, 1.129, 24.216], [3.918, 10.155, 22.829], [4.288, 8.703, 18.706], [2.246, 8.493, 17.331], [5.668, 9.043, 23.118], [4.046, 2.216, 20.599], [7.414, 2.381, 22.632], [9.194, 3.535, 20.97], [9.053, 10.051, 19.008], [9.17, 5.231, 24.643], [3.482, 0.49, 19.898], [7.42, 4.908, 22.827], [3.765, 6.139, 19.094], [0.519, 5.658, 19.238], [5.262, 1.342, 13.455], [9.084, 4.663, 14.418], [2.035, 4.255, 18.634], [4.69, 2.836, 16.88], [1.015, 8.911, 13.957], [2.454, 5.495, 16.89], [2.118, 3.129, 20.766], [4.202, 3.425, 18.992], [0.799, 9.852, 11.551], [0.312, 7.56, 20.306], [6.781, 5.679, 14.247], [5.046, 7.252, 14.058], [7.242, 6.097, 16.535], [1.78, 0.285, 16.254], [0.156, 8.91, 15.999], [1.381, 4.589, 14.556], [5.58, 4.882, 17.255], [8.654, 2.403, 17.02], [10.384, 3.058, 18.751], [5.042, 9.874, 11.802]]}, "structure_after_r2SCAN": {"cell_angstrom": [10.5, 10.5, 30.0], "elements": "Si O O Si Si O O O O Si O O O Si O Si O Si O O O O Si O Si Si Si Si O O Si O O O Si Si Si Si O O O O Si O O O Si O O O O O O O O Si O O O O O O O O O Si O Si O Si O Si O O O Hf O O Hf O Hf Hf Hf O O Hf Hf O Hf O O O Hf O Hf O O O O O Hf Hf O O Hf O Hf O O O O O O Hf Hf O O Hf O O O O O Hf O Hf O O O Hf O Hf O O O Hf Hf O O Hf O O O O O O O Gd Gd O O O O O Gd O Gd Gd O Th O O Th O Gd", "tags": "011110101110101011011100011100110011010010000101001111111101111000100001212211212121211222211211112122212211112111122122121122222212211212112121111111111111111111111", "positions_angstrom": [[6.169, 8.598, 8.737], [2.68, 1.456, 13.295], [9.587, 3.096, 10.048], [9.782, 9.784, 11.19], [6.758, 1.811, 14.177], [3.147, 6.063, 6.978], [4.69, 0.568, 17.448], [7.966, 6.501, 6.235], [5.291, 8.034, 10.028], [7.944, 9.505, 13.816], [3.928, 3.019, 14.71], [3.481, 0.656, 8.398], [7.256, 6.553, 10.203], [1.668, 5.991, 7.668], [3.104, 6.873, 14.953], [1.436, 3.488, 6.369], [3.336, 9.018, 12.572], [4.025, 2.342, 13.225], [7.749, 8.847, 8.928], [9.0, 4.588, 17.125], [5.164, 0.961, 10.411], [1.557, 7.33, 11.757], [9.06, 3.06, 6.715], [9.16, 4.525, 7.359], [2.323, 1.757, 8.585], [9.754, 4.194, 11.227], [7.812, 4.578, 13.403], [1.5, 6.167, 10.671], [2.502, 4.258, 5.356], [5.231, 5.897, 5.578], [8.443, 7.561, 9.676], [8.38, 4.791, 11.886], [0.892, 1.212, 9.107], [1.892, 6.64, 9.148], [5.654, 6.412, 10.555], [10.576, 3.85, 14.044], [6.396, 6.218, 6.722], [1.721, 8.801, 12.474], [6.425, 4.864, 7.659], [9.197, 1.808, 7.748], [6.738, 2.386, 15.697], [5.918, 7.503, 7.578], [6.14, 3.351, 7.082], [2.119, 2.193, 7.033], [5.834, 2.175, 8.152], [3.049, 2.958, 9.519], [3.899, 4.96, 6.005], [2.525, 5.003, 11.106], [10.445, 3.09, 5.774], [4.702, 3.563, 6.333], [0.476, 6.681, 15.711], [4.239, 3.278, 11.931], [10.538, 5.468, 10.644], [0.085, 3.504, 12.463], [5.261, 6.461, 12.066], [3.702, 4.041, 10.583], [4.87, 5.068, 9.96], [9.301, 0.474, 10.171], [7.493, 2.953, 6.2], [7.729, 0.55, 14.362], [8.579, 8.587, 14.971], [9.47, 8.252, 10.681], [7.268, 3.045, 13.28], [9.209, 6.753, 8.566], [0.376, 6.528, 6.748], [5.028, 0.92, 8.816], [6.472, 8.979, 13.315], [9.854, 1.72, 9.23], [5.696, 10.062, 8.316], [9.309, 6.097, 7.118], [1.32, 4.409, 7.729], [1.841, 5.926, 15.4], [7.58, 10.065, 22.707], [8.873, 9.846, 12.526], [2.326, 2.33, 24.472], [5.83, 3.701, 22.997], [5.787, 8.869, 20.849], [10.104, 8.424, 18.222], [4.082, 6.285, 24.1], [2.445, 8.425, 20.822], [2.33, 3.7, 23.0], [3.833, 7.105, 17.174], [9.329, 8.951, 23.0], [9.61, 0.327, 17.081], [5.833, 5.139, 24.523], [5.774, 10.235, 19.026], [2.79, 10.289, 18.048], [7.578, 7.539, 22.516], [0.582, 6.286, 24.1], [0.577, 7.538, 22.515], [9.33, 7.581, 24.473], [1.131, 0.409, 19.189], [2.057, 1.879, 15.226], [5.832, 10.39, 24.523], [5.863, 4.877, 19.223], [5.533, 7.423, 16.209], [9.244, 0.928, 20.423], [5.962, 1.036, 20.569], [2.327, 7.58, 24.475], [10.632, 2.501, 14.992], [2.329, 8.95, 23.001], [7.582, 6.286, 24.099], [4.075, 7.538, 22.516], [7.373, 8.918, 18.826], [0.58, 1.037, 24.098], [0.58, 10.064, 22.709], [0.471, 1.934, 20.335], [9.194, 8.845, 20.782], [2.562, 2.641, 16.959], [9.13, 6.246, 20.631], [0.576, 2.288, 22.513], [5.859, 6.32, 20.636], [7.501, 0.979, 18.548], [7.612, 2.165, 20.408], [7.576, 7.484, 20.367], [9.33, 10.389, 24.523], [4.073, 2.288, 22.514], [9.299, 4.835, 19.218], [0.582, 4.815, 22.71], [2.331, 10.388, 24.524], [7.52, 3.53, 18.944], [5.827, 2.331, 24.469], [7.532, 6.144, 18.725], [4.224, 7.621, 20.404], [2.333, 5.138, 24.525], [4.08, 1.037, 24.098], [9.327, 2.331, 24.469], [4.08, 4.814, 22.71], [5.828, 7.58, 24.471], [9.33, 3.702, 22.997], [5.866, 3.543, 20.911], [7.581, 1.037, 24.096], [4.079, 10.064, 22.71], [4.418, 8.655, 18.608], [2.312, 8.429, 17.335], [5.829, 8.952, 22.999], [4.222, 2.17, 20.5], [7.576, 2.29, 22.513], [9.337, 3.471, 20.873], [9.092, 10.003, 18.908], [9.331, 5.14, 24.523], [3.724, 0.445, 19.751], [7.581, 4.817, 22.707], [3.886, 6.094, 19.011], [0.641, 5.615, 19.122], [5.368, 1.32, 13.398], [9.155, 4.554, 14.376], [2.167, 4.188, 18.546], [4.83, 2.826, 16.774], [1.03, 8.921, 13.908], [2.583, 5.435, 16.783], [2.279, 3.034, 20.678], [4.366, 3.382, 18.904], [0.879, 9.831, 11.481], [0.485, 7.55, 20.151], [6.859, 5.612, 14.192], [5.096, 7.222, 14.01], [7.455, 6.156, 16.438], [1.944, 0.192, 16.167], [0.244, 8.884, 15.986], [1.448, 4.636, 14.437], [5.746, 4.883, 17.178], [8.822, 2.39, 16.93], [10.525, 2.989, 18.669], [5.082, 9.865, 11.786]]}, "run_times": ["melt and quench of 2 cells with the learned potential PET-MAD, 64 runs (165 atoms): 2,091 to 6,829 s each on 4 vCPUs (AMD EPYC, Intel Xeon).", "r²SCAN relaxation in VASP, 128 runs (165 atoms): 1,042 to 4,880 s each on 16 vCPUs (AMD EPYC, Intel Xeon).", "HSE06 single point in VASP, 4 runs (165 atoms): 1,781 to 2,546 s each on 16 vCPUs (AMD EPYC)."]}